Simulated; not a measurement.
{"formula": "CrSn2", "space_group": "Fddd", "property": "magnetocrystalline anisotropy and orbital moments", "method": {"name": "r²SCAN with spin–orbit coupling, in the projected form, by second variation, summed by tetrahedra, without the spins' canting", "program": "dft", "known_error": "On 20 ferromagnetic metals in our tests, given their measured structures and orders, it had the measured easy direction for 16 and the anisotropy constant within a factor of two for 10, but another order can reverse its sign. r²SCAN has no unique form for spins that can tilt. On 60 random magnets with small cells, in the DFT code but with smearing, older PAW data and coarser k-meshes, the spin–orbit part in its multicollinear form, which we trust less, differed from the projected form's by a median of 21%, and had the other sign for 6."}, "notes": ["In the calculated order, spins are opposed in half of the Cr–Cr pairs at 2.83 Å. The real crystal's pattern can be another.", "The anisotropy is for 0 K, and includes the dipolar energy. We haven't tested the orbital moments against measurements.", "An element's sites are numbered as they come in the structure.", "The remaining notes are on the crystal's structure and ground state.", "A real form can lie above another if it is made at high pressure or temperature. DFT can also misrank two forms, as r²SCAN puts rutile above anatase, and hcp Co above bcc.", "r²SCAN puts the magnetic metals Cr, Fe and Co too low in energy beside many of their compounds, so one that has been made can seem unstable, most of all where that element is among its competing phases. r²SCAN puts grey tin, the reference for Sn, about 0.1 eV per atom too far below white tin, the metal (against the real difference in Mehl et al., arXiv:2010.07168). So a metal's formation energy can be about 0.1 eV too high for each Sn atom, as our fit to measured intermetallics also finds, with a wide scatter. That changes its energy above the hull only where elemental Sn is a competing phase.", "r²SCAN can give a metal moments that are too large, or that the real one lacks, and can choose the wrong order.", "r²SCAN's large moments on Cr made several metals' volumes over 5% too large in our tests."], "caution": "The crystal's structure or ground state is in some doubt; see the notes after the results.", "values": {"anisotropy_constant_MJ_per_m3": 0.74, "anisotropy_energy_meV_per_magnetic_atom": 0.3, "easy_axis": "[0 1 −0.95]", "hard_axis": "[0 1 0.29]", "direction_is_clear_of_the_k_point_error": true, "orbital_moments_μB": {"spins along [0 1 −0.95]": {"Cr": -0.012, "Sn1": -0.001, "Sn2": -0.007}, "spins along a": {"Cr": -0.013, "Sn1": -0.002, "Sn2": -0.001}}}, "structure": {"origin_choice": 2, "cell": {"a": 5.62, "b": 9.803, "c": 18.782}, "sites": [["Cr", "16g", 0.125, 0.125, 0.2527], ["Sn", "16f", 0.125, 0.2907, 0.125], ["Sn", "16g", 0.125, 0.125, 0.5418]], "relaxed_in": "r²SCAN", "starting_structure": "a measured one from the Crystallography Open Database"}, "ground_state": {"method": "r²SCAN", "program": "dft", "energy_above_hull_meV_per_atom": 119, "magnetic_order": "antiferromagnetic"}, "notes_on_the_results": {"notes": ["Spin–orbit coupling is added to the collinear state by second variation. In r²SCAN the spin moments within atomic spheres are Cr ±3.29, Sn2 ±0.06 μB.", "The easiest direction is [0 1 −0.95]. Spins along a cost 0.299 meV per magnetic atom more, and along [0 1 0.29], the hardest, 0.378. The barrier between the first two is K = 0.74 MJ/m³, to within about 0.07 from the k-points and how they are summed. The order has less symmetry than the crystal, and these directions are for one of its domains.", "In meV per magnetic atom, the energy along a less that along [0 1 −0.95] is made of +0.257 from spin–orbit coupling in second variation with smearing, +0.053 from removing the smearing and −0.010 from the dipolar fields between the atoms (without a sample's shape). Half the change in each element's spin–orbit energy is Cr +0.012, Sn +0.235. That splits what two elements cause together equally between them, and would add up to the first part if second order were exact.", "Orbital moments are means over a site's atoms, projected on orthogonalised (Löwdin) atomic orbitals, in second variation, and positive where parallel to the atom's spin.", "The dipolar part is summed over the spin density of the run without spin–orbit coupling. It leaves out each atom's field on itself, taking an atom to be all the points that lie nearest to it. With touching spheres as the atoms, it would be −0.009 meV per magnetic atom, in place of −0.010.", "In its projected form, r²SCAN sees the spin density only along the direction that is being tested, so a tilt of the spins away from that direction has no exchange field. Symmetry lets the spins cant when they lie along some of these directions. The projected form leaves out the energy of that canting, which can exceed the whole anisotropy, and reverse its sign.", "The finest k-mesh has 2,592 points. The directions' energies are summed on it by tetrahedra, which have no smearing but converge more slowly with the k-mesh. The density, the spin and orbital moments and the elements' shares have a Gaussian smearing of 0.1 eV. The PAW data and the cutoff, of 528 eV, are the defaults of the DFT code.", "The remaining notes are on the crystal's structure and ground state.", "Its volume ends 10% larger than in the measured structure from which it began, which is beyond the usual error.", "Another structure of this formula, one built by analogy in space group I4/mcm, lies 41 meV per atom below the crystal.", "In its magnetic order, a distortion strains the crystal by up to 0.9% and shifts atoms by up to 0.09 Å, which is averaged out in the structure that is given."]}, "run_times": {"this_property": ["r²SCAN single point (24 atoms, 96 k-points, spin-polarised): 83 s on 16 vCPUs (Intel Xeon).", "NumPy and SciPy, dipolar sum over the spin density: 16 s on 16 vCPUs (Intel Xeon).", "r²SCAN single point with force-theorem magnetic anisotropy, continued from the converged state, 2 runs (24 atoms, 96 k-points, spin-polarised): 10 min (768-point k-mesh for the non-self-consistent bands) and 22 min (2,592-point k-mesh for the non-self-consistent bands) on 16 vCPUs (Intel Xeon).", "Together these used 9.0 vCPU-hours."]}}